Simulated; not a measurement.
{"formula": "NaTlTcCl6", "space_group": "P-31c", "property": "electric field gradients and quadrupole couplings", "method": {"name": "r²SCAN+rVV10", "program": "dft", "known_error": "In our tests on 74 crystals, none a known magnet or with a U, 83 quadrupole couplings lay typically 10% from the measured ones, but small ones can be far off, and in four salts with nearly degenerate d orbitals Fe's Mössbauer splittings were mostly 1.6 to 3 times too large."}, "notes": ["The gradients are for atoms at rest. Vzz is the tensor's principal value of largest size. A coupling is the size of eQVzz/h, for the isotope's tabulated quadrupole moment Q (Stone, IAEA, INDC(NDS)-0833, 2021).", "Spin–orbit coupling is left out, which can move the gradients at and beside Tl. In our tests it moved some heavy elements' by next to nothing, and Bi's in Bi₂Se₃ by over half.", "We haven't compared a gradient at Tl with measurement, so the known error doesn't cover it.", "The gradients are those of the magnetic state, whose order, uneven filling of the orbitals or slight distortion can give a site a gradient or an asymmetry that the structure's symmetry forbids. Where it makes a site's atoms differ, the largest is given. An NQR line leaves out the hyperfine field of that order, which would split it.", "The remaining notes are on the crystal's structure and ground state.", "Without a U, the gap in r²SCAN+rVV10 of a compound with moments on an open d shell can be several times too narrow.", "r²SCAN+rVV10 can choose the wrong magnetic order, or give one to a crystal that really has none."], "structure": {"cell": {"a": 6.816, "c": 12.665}, "sites": [["Na", "2c", "1/3", "2/3", 0.25], ["Tl", "2b", 0, 0, 0], ["Tc", "2d", "2/3", "1/3", 0.25], ["Cl", "12i", 0.0437, 0.393, 0.6412]], "relaxed_in": "r²SCAN+rVV10", "starting_structure": "a calculated one from the Alexandria database"}, "values": {"sites": {"Na": {"Vzz_1e21_V_per_m2": 0.37, "asymmetry": 0.01, "isotope": "23Na", "quadrupole_coupling_size_MHz": 0.93, "highest_NQR_line_MHz": 0.465}, "Tl": {"Vzz_1e21_V_per_m2": -1.42, "asymmetry": 0.06}, "Tc": {"Vzz_1e21_V_per_m2": -0.1, "asymmetry": 0.49, "isotope": "99Tc", "quadrupole_coupling_size_MHz": 0.311, "highest_NQR_line_MHz": 0.051}, "Cl": {"Vzz_1e21_V_per_m2": 15.4, "asymmetry": 0.17, "Vzz_axis": "towards a neighbouring Tc", "isotope": "35Cl", "quadrupole_coupling_size_MHz": 30.4, "highest_NQR_line_MHz": 15.3}}}, "ground_state": {"method": "r²SCAN+rVV10", "program": "dft", "energy_above_hull_meV_per_atom": 63, "magnetic_order": "antiferromagnetic"}, "notes_on_the_results": {"notes": ["By Löwdin's projections, Cl's p orbital along the axis of Vzz holds 1.63 electrons, and the two across it 1.90 each on average. These counts move charge from anions to cations, so they compare only between sites with like neighbours, and to about 0.03 electron. In our tests such counts followed large changes of a gradient, but not always those of about 10%."]}, "run_times": {"this_property": ["r²SCAN+rVV10 single point with electric field gradients (36 atoms, 54 k-points, spin-polarised): 87 s on 16 vCPUs (Intel Xeon).", "r²SCAN+rVV10 single point (36 atoms, 54 k-points, spin-polarised): 1.9 min on 16 vCPUs (Intel Xeon).", "Together these used 54 vCPU-minutes."]}}